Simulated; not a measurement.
{"material": "HfO2 with La on 6.25% of the cation sites and compensating vacancies on 1.56% of the O sites, as a (001) film at +2% biaxial strain", "series": ["Fluorite oxides with 2 La on cation sites and 1 anion vacancy, in a cell of 32 formula units, as a (001) film at +2% strain: the host changes", "HfO2 with 2 X on cation sites and 1 anion vacancy, in a cell of 32 formula units, as a (001) film at +2% strain: the element X changes", "HfO2 with 2 La on cation sites and 1 anion vacancy, in a cell of 32 formula units, as a (001) film: the strain changes", "HfO2 with 2n La on cation sites and n anion vacancies, in a cell of 32 formula units, as a (001) film at +2% strain: the number n changes"], "method": "Plane-wave PAW DFT in our DFT code, with static nuclei, in a neutral periodic cell of 32 formula units, Hf30La2O63. Structures were searched with the learned potential PET-MAD, which also proposed the steps, and relaxed on r²SCAN+rVV10's forces at the k-point (¼, ¼, ¼). Values in r²SCAN, PBEsol and LDA are each relaxed again in that functional, on its own lattice, and HSE06's are single points on the r²SCAN+rVV10 structures. Energies, gaps and charges are taken on four k-points that include Γ, after a search for lower electronic states, which also tries spin in the main method, and in the others if the gap is narrow. A gap is between the last filled and the first empty level there, a defect's included. The smooth cutoff is centred at 570 eV, or 510 eV in HSE06. The film is a bulk cell with no surfaces, whose plane is held at this strain from the same composition's stress-free polar phase (positive is tensile). It can stretch and shear out of that plane. The polar phase's long axis is a, its polar and spacer layers alternate along b, and its polar axis is c. Space groups are those of the pure oxides. The starting state was tested for a plateau by relaxing its atoms further, towards 0.001 eV/Å, and then its cell if they moved, and any fall of over 0.5 meV per formula unit was kept. The reversed states and any minimum on a route weren't tested so. The cations are in one fixed quasi-random arrangement. Coordinations are Hoppe's effective ones, with their weighted bond lengths. The dopants' and vacancies' sites aren't searched again in the reversed state, so it can differ in energy. Uniform reversal is a climbing elastic band on which the rows of anions along c are held in step, as is the ions' net shift along a and b. The atoms are otherwise free. A barrier is its top over the starting state. That top wasn't tested for a second unstable direction, so a lower way may lie beside it. The polarisation is half the charge that a reversal moves along c, by Berry phases. Those phases, and the images' and the reversed state's energies, are at (¼, ¼, ¼). The steepest slope is the field along c at which the band's own path would run downhill throughout. Nothing is relaxed in a field, so it only estimates the intrinsic coercive field. Real films switch by nuclei and moving walls, at lower fields. The free path holds no atoms, and its barrier depends on the cell's size. It was searched with PET-MAD, on which its way between the saddles rests. The other methods have only the saddle that is highest in the main one.", "known_errors": ["The checks against measurements give mean differences, for r²SCAN+rVV10 unless another method is named. Our marks were set beforehand. A value's is in brackets, and changes between compositions or stresses have to be within 50% of their size, with 80% going the right way.", "The polarisation by the tetragonal route, against spontaneous ones inferred from Y-doped HfO2 films: 12% off on 3 values (mark 20%). This met our marks.", "That polarisation, against √3 times the remanent one of (111) HfO2 films with Ce, Y or Zr: 2.1 times as large on 5 values (mark 20%); the changes are 46% off; 2 of 2 go the right way. This missed our marks. A remanent value counts only the part of a film that is polar and switches.", "The steepest slope of a uniform reversal's energy against its polarisation, on the route where it's least, against the coercive fields along c of (111) HfO2 films with Ce, Y or Zr: 7.7 times as large on 5 values (mark 50%). This missed our marks. Films switch by nuclei and moving walls.", "Barriers have no measured values. Other dopants weren't checked, nor the effects of vacancies or strain.", "VASP's r²SCAN+rVV10 differs by 4% on 22 barriers (of 74 meV per formula unit on average).", "In undoped crystals, on 24 barriers (of 106 meV per formula unit on average), the differences from the RPA are 5% for r²SCAN+rVV10, 7% for r²SCAN, 5% for PBEsol, 9% for LDA and 12% for HSE06.", "The free path is searched twice, the second time harder, and the lower sound one is kept. ", "Our DFT code warns that the Berry phases' mesh is coarse, but 2×2×4 k-points changed 15 polarisations by 0.3% at most.", "Another quasi-random arrangement of the dopants changed 48 uniform barriers by 11% on average, and 37 meV per formula unit at most."], "starting_state": {"r²SCAN+rVV10": {"a_b_c_A": [5.369, 5.144, 5.033], "angles_deg": [89.8, 90.0, 90.0], "volume_per_cation_site_A3": 34.75, "by_element": {"La": {"coordination": 6.5, "bond_A": 2.405, "bader_charge_e": 2.15}, "Hf": {"coordination": 6.5, "bond_A": 2.138, "bader_charge_e": 2.73}, "O": {"coordination": 3.3, "bond_A": 2.144, "bader_charge_e": -1.37}}, "mean_anion_shifts_from_fluorite_A": {"tetragonal_along_a": 0.373, "polar_along_c": 0.251, "antipolar_along_c": 0.264}, "mean_stress_in_the_plane_GPa": 7.7}, "gap_eV": {"r²SCAN+rVV10": 3.94, "HSE06": 5.01}}, "uniform_reversal": {"by the tetragonal structure": {"motion": "The threefold oxygens go back through their fluorite sites, and the same layers end polar.", "barrier_meV_per_formula_unit": {"r²SCAN+rVV10": 64.0, "r²SCAN": 49.6, "PBEsol": 52.8, "LDA": 67.9, "HSE06": 50.3}, "polarisation_uC_per_cm2": {"r²SCAN+rVV10": 40.3, "r²SCAN": 37.1, "PBEsol": 40.9, "LDA": 44.6}, "reversed_state's_energy_meV_per_formula_unit": {"r²SCAN+rVV10": 41.5, "r²SCAN": 39.8, "PBEsol": 36.0, "LDA": 37.8}, "no_field": "In r²SCAN+rVV10, r²SCAN, PBEsol and LDA the band takes another way, or is too irregular for one.", "r²SCAN+rVV10": {"tetragonal_minimum": "none, so the band may pass by other structures", "note": "A structure on the way lies below both polar states, so they're only metastable against it.", "anions'_mean_travel_against_the_cations_A": 0.479, "effective_charge_of_an_anion_over_that_travel_e": -1.86, "images": {"charge_switched_uC_per_cm2": [0.0, 4.2, 9.4, 14.8, 19.4, 26.7, 38.3, 38.7, 37.9, 38.9, 39.3, 40.3, 41.8, 41.4, 40.8, 41.1, 41.1, 44.0, 43.2, 41.2, 44.6, 50.5, 61.7, 65.5, 68.9, 76.0, 80.7], "energy_meV_per_formula_unit": [0.0, 6.0, 14.6, 14.1, 6.6, -0.7, -25.9, -2.6, 24.3, 43.0, 46.8, 45.2, 46.0, 56.2, 63.6, 63.7, 63.6, 47.5, 22.4, 10.8, 17.9, 35.4, 50.1, 53.2, 54.1, 48.5, 41.5], "largest_force_left_eV_per_A": 0.07}}, "top": {"r²SCAN+rVV10": {"a_b_c_A": [5.369, 5.144, 5.098], "angles_deg": [91.1, 94.3, 90.0], "volume_per_cation_site_A3": 35.09, "by_element": {"La": {"coordination": 6.8, "bond_A": 2.394, "bader_charge_e": 2.15}, "Hf": {"coordination": 5.9, "bond_A": 2.106, "bader_charge_e": 2.72}, "O": {"coordination": 3.0, "bond_A": 2.116, "bader_charge_e": -1.36}}, "mean_anion_shifts_from_fluorite_A": {"tetragonal_along_a": 0.369, "polar_along_c": 0.004, "antipolar_along_c": -0.094}, "mean_stress_in_the_plane_GPa": 2.2}, "gap_eV": {"r²SCAN+rVV10": 4.24, "HSE06": 5.33}}}, "with the layers changing roles": {"motion": "The spacer layers turn polar as the polar ones turn into spacers. Halfway is the Pbcn structure, or the tetragonal one where the antipolar shift vanishes.", "no_band_to_a_reversed_state": "In r²SCAN+rVV10 the reversed state distorted past our own limits for counting it as that phase, or changed its variant. It ended 0.36 Å rms from the pure polar phase, with 7 atoms over 0.7 Å from its sites, and 45% of the way to the monoclinic phase."}, "across the cation planes": {"motion": "The threefold oxygens go on through a plane of cations, by the Pbcm structure. That moves charge the opposite way to the other two routes.", "barrier_meV_per_formula_unit": {"r²SCAN+rVV10": 161.1, "r²SCAN": 179.0, "PBEsol": 160.4, "LDA": 150.2, "HSE06": 193.2}, "polarisation_uC_per_cm2": {"r²SCAN+rVV10": 69.6, "r²SCAN": 72.0, "PBEsol": 69.4, "LDA": 67.6}, "steepest_slope_as_a_field_there_and_back_MV_per_cm": {"r²SCAN+rVV10": [16.8, 16.6], "r²SCAN": [17.7, 17.8], "PBEsol": [16.9, 16.9], "LDA": [16.9, 16.7]}, "reversed_state's_energy_meV_per_formula_unit": {"r²SCAN+rVV10": 7.4, "r²SCAN": 8.1, "PBEsol": 6.6, "LDA": 6.0}, "r²SCAN+rVV10": {"anions'_mean_travel_against_the_cations_A": 0.732, "effective_charge_of_an_anion_over_that_travel_e": -2.1, "images": {"charge_switched_uC_per_cm2": [0.0, 7.9, 18.2, 32.2, 50.2, 70.7, 89.5, 106.6, 120.6, 131.2, 139.2], "energy_meV_per_formula_unit": [0.0, 9.3, 43.9, 91.6, 140.4, 161.0, 143.1, 98.3, 49.1, 16.5, 7.4], "largest_force_left_eV_per_A": 0.04}}, "top": {"r²SCAN+rVV10": {"a_b_c_A": [5.369, 5.144, 4.892], "angles_deg": [90.7, 89.9, 90.0], "volume_per_cation_site_A3": 33.77, "by_element": {"La": {"coordination": 6.8, "bond_A": 2.436, "bader_charge_e": 2.14}, "Hf": {"coordination": 6.3, "bond_A": 2.142, "bader_charge_e": 2.72}, "O": {"coordination": 3.1, "bond_A": 2.14, "bader_charge_e": -1.36}}, "mean_anion_shifts_from_fluorite_A": {"tetragonal_along_a": 0.352, "polar_along_c": 0.607, "antipolar_along_c": 0.606}, "mean_stress_in_the_plane_GPa": 9.0}, "gap_eV": {"r²SCAN+rVV10": 3.71, "HSE06": 4.8}}}}, "easiest_uniform_route": {"r²SCAN+rVV10": "by the tetragonal structure", "r²SCAN": "by the tetragonal structure", "PBEsol": "by the tetragonal structure", "LDA": "by the tetragonal structure", "HSE06": "by the tetragonal structure"}, "lowest_free_path_found": {"search": "PET-MAD relaxed 8 paths, towards 2 reversed states. The one that was kept, by its r²SCAN+rVV10 top, began as the route across the cation planes, taken by single rows of oxygen. It has 10 high summits in PET-MAD, of which r²SCAN+rVV10 refined 2.", "barrier_meV_per_formula_unit": {"r²SCAN+rVV10": 36.2, "r²SCAN": 38.9, "PBEsol": 33.1, "LDA": 32.9, "HSE06": 39.0}, "PET-MAD": {"deepest_well_on_the_way_under_both_polar_states_meV_per_formula_unit": 30}, "r²SCAN+rVV10": {"barrier_eV_per_cell": 1.16, "barrier_over_the_lowest_uniform_one": 0.57, "rows_of_oxygen_at_the_top": {"under a fifth of the way": 5, "on their way": 3, "over four fifths of the way": 0}}, "top": {"r²SCAN+rVV10": {"a_b_c_A": [5.369, 5.144, 5.04], "angles_deg": [92.6, 90.2, 90.0], "volume_per_cation_site_A3": 34.76, "by_element": {"La": {"coordination": 6.4, "bond_A": 2.407, "bader_charge_e": 2.15}, "Hf": {"coordination": 6.5, "bond_A": 2.143, "bader_charge_e": 2.73}, "O": {"coordination": 3.3, "bond_A": 2.147, "bader_charge_e": -1.37}}, "mean_anion_shifts_from_fluorite_A": {"tetragonal_along_a": 0.348, "polar_along_c": 0.383, "antipolar_along_c": 0.385}, "mean_stress_in_the_plane_GPa": 9.0}, "gap_eV": {"r²SCAN+rVV10": 4.13, "HSE06": 5.23}}}, "changes": {"from": "HfO2 with La on 6.25% of the cation sites and compensating vacancies on 1.56% of the O sites, as a (001) film at 0% biaxial strain", "the barrier to uniform reversal by the tetragonal structure, in meV per formula unit": {"r²SCAN+rVV10": -7.7, "r²SCAN": -18.0, "PBEsol": -11.2, "LDA": -0.3, "HSE06": -13.0, "methods_agree_on_the_sign": "too close to tell"}, "the barrier to uniform reversal across the cation planes, in meV per formula unit": {"r²SCAN+rVV10": 5.7, "r²SCAN": 12.1, "PBEsol": 5.1, "LDA": -2.7, "HSE06": 12.4, "methods_agree_on_the_sign": "no"}, "the barrier on the lowest free path found, in meV per formula unit": {"r²SCAN+rVV10": -2.0, "LDA": -5.8, "methods_agree_on_the_sign": "too close to tell among these, but there is no value in r²SCAN and PBEsol", "note": "The other case's record lists a doubt on this. The two paths lead to different reversed states, by different routes, which the methods can rank differently."}, "the polarisation that reverses by the tetragonal structure, in μC/cm²": {"r²SCAN+rVV10": -7.3, "r²SCAN": -8.6, "PBEsol": -6.9, "LDA": -5.3, "methods_agree_on_the_sign": "yes"}, "the polarisation that reverses across the cation planes, in μC/cm²": {"r²SCAN+rVV10": 3.1, "r²SCAN": 4.1, "PBEsol": 2.7, "LDA": 1.3, "methods_agree_on_the_sign": "yes"}}, "r²SCAN+rVV10_structure_at_the_top_by_the_tetragonal_structure": {"cell_A": [[10.737, 0.0, 0.0], [0.0, 10.288, 0.0], [-0.772, -0.203, 10.164]], "fractional_positions": {"La": "0.9832 0.9975 0.0187; 0.2595 0.4876 0.2719", "Hf": "0.9859 0.9912 0.5170; 0.0166 0.2372 0.2702; 0.0064 0.2601 0.7530; 0.9862 0.5109 0.0201; 0.9949 0.4891 0.5174; 0.0210 0.7335 0.2734; 0.0128 0.7540 0.7561; 0.2426 0.9855 0.2829; 0.2559 0.9875 0.7633; 0.2152 0.2356 0.0167; 0.2510 0.2379 0.5382; 0.2638 0.4934 0.7714; 0.2307 0.7504 0.0273; 0.2533 0.7321 0.5333; 0.4666 0.0378 0.0287; 0.4916 0.0238 0.5226; 0.5237 0.2677 0.2753; 0.5160 0.2774 0.7635; 0.4918 0.5472 0.0112; 0.5055 0.5257 0.5276; 0.5145 0.7651 0.2744; 0.5101 0.7849 0.7604; 0.7354 0.9963 0.2502; 0.7554 0.9872 0.7463; 0.7355 0.2367 0.0146; 0.7566 0.2330 0.5104; 0.7413 0.5042 0.2453; 0.7642 0.4862 0.7562; 0.7444 0.7488 0.9990; 0.7614 0.7286 0.5053", "O": "0.1477 0.1216 0.1595; 0.0870 0.0865 0.3890; 0.1507 0.1225 0.6511; 0.0801 0.1510 0.8983; 0.0854 0.3608 0.1315; 0.1650 0.3346 0.3902; 0.1120 0.3736 0.6420; 0.1758 0.3896 0.9001; 0.1387 0.6174 0.1357; 0.1044 0.6004 0.4026; 0.1578 0.6226 0.6554; 0.0775 0.6398 0.9025; 0.1019 0.8556 0.1512; 0.1782 0.8394 0.3857; 0.1071 0.8702 0.6310; 0.1573 0.8742 0.8805; 0.3860 0.2051 0.1347; 0.3381 0.1222 0.4063; 0.4031 0.1333 0.6567; 0.3176 0.1210 0.9026; 0.4336 0.3856 0.3930; 0.3584 0.3796 0.6381; 0.4245 0.4041 0.8835; 0.3937 0.6550 0.1400; 0.3678 0.6414 0.4081; 0.4089 0.6325 0.6562; 0.3312 0.6357 0.9000; 0.3269 0.9185 0.1212; 0.4222 0.8976 0.3763; 0.3556 0.8789 0.6333; 0.4153 0.9014 0.8795; 0.6320 0.1429 0.1517; 0.5943 0.1271 0.4021; 0.6525 0.1373 0.6515; 0.5675 0.1525 0.9113; 0.5661 0.4149 0.1496; 0.6853 0.3574 0.3698; 0.6101 0.3883 0.6343; 0.6705 0.3736 0.8799; 0.6470 0.6512 0.1445; 0.6069 0.6213 0.3967; 0.6632 0.6352 0.6499; 0.5856 0.6545 0.8979; 0.5724 0.9036 0.1441; 0.6762 0.8536 0.3718; 0.6011 0.8889 0.6264; 0.6593 0.8821 0.8734; 0.8735 0.1409 0.1612; 0.8326 0.0856 0.4102; 0.9029 0.1190 0.6497; 0.8175 0.1186 0.8920; 0.8264 0.3923 0.1171; 0.9249 0.3377 0.4030; 0.8579 0.3692 0.6304; 0.9219 0.3843 0.8711; 0.8953 0.6290 0.1528; 0.8502 0.5895 0.4004; 0.9085 0.6167 0.6460; 0.8301 0.6047 0.9079; 0.8234 0.8829 0.1265; 0.9234 0.8445 0.3880; 0.8519 0.8739 0.6172; 0.8901 0.8522 0.8611"}}, "run_times": ["tighter r²SCAN+rVV10 relaxations of the phases in our DFT code, 5 runs (95 atoms): 70 to 163 s each on 8 vCPUs (AMD EPYC 9755, Intel Xeon).", "one route's r²SCAN+rVV10 relaxations and elastic bands in our DFT code, with starts and steps from PET-MAD, 3 runs (95 atoms): 400 to 3,378 s each on 8 vCPUs (AMD EPYC 9755).", "a search for paths with PET-MAD, and its r²SCAN+rVV10 saddles in our DFT code, 2 runs (95 atoms): 1,219 to 2,097 s each on 16 vCPUs (Intel Xeon 6975P-C).", "r²SCAN+rVV10 single points in our DFT code, with a search for lower electronic states and Bader charges (95 atoms): 1,961 s on 8 vCPUs (AMD EPYC 9755).", "the phases, bands and saddle relaxed again in r²SCAN, in our DFT code, with steps from PET-MAD (95 atoms): 3,629 s on 8 vCPUs (AMD EPYC 9755).", "tighter r²SCAN relaxations of the phases in our DFT code (95 atoms): 344 s on 8 vCPUs (AMD EPYC 9755).", "r²SCAN single points in our DFT code, with a search for lower electronic states (95 atoms): 1,038 s on 8 vCPUs (AMD EPYC 9755).", "the phases, bands and saddle relaxed again in PBEsol, in our DFT code, with steps from PET-MAD (95 atoms): 2,109 s on 8 vCPUs (Intel Xeon 6975P-C).", "tighter PBEsol relaxations of the phases in our DFT code (95 atoms): 190 s on 8 vCPUs (AMD EPYC 9755).", "PBEsol single points in our DFT code, with a search for lower electronic states (95 atoms): 212 s on 8 vCPUs (AMD EPYC 9755).", "the phases, bands and saddle relaxed again in LDA, in our DFT code, with steps from PET-MAD (95 atoms): 2,843 s on 8 vCPUs (AMD EPYC 9755).", "tighter LDA relaxations of the phases in our DFT code (95 atoms): 247 s on 8 vCPUs (AMD EPYC 9755).", "LDA single points in our DFT code, with a search for lower electronic states (95 atoms): 253 s on 8 vCPUs (AMD EPYC 9755).", "HSE06 single points in our DFT code, with a search for lower electronic states (95 atoms): 67 s on one H100.", "r²SCAN+rVV10 single points in our DFT code, with a search for lower electronic states and Berry phases (95 atoms): 3,911 s on 8 vCPUs (AMD EPYC 9755).", "r²SCAN single points in our DFT code, with a search for lower electronic states and Berry phases (95 atoms): 2,588 s on 8 vCPUs (AMD EPYC 9755).", "PBEsol single points in our DFT code, with a search for lower electronic states and Berry phases (95 atoms): 1,050 s on 8 vCPUs (AMD EPYC 9755).", "LDA single points in our DFT code, with a search for lower electronic states and Berry phases (95 atoms): 803 s on 8 vCPUs (AMD EPYC 9755)."]}